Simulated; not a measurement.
{"formula": "Pb13O10Br6", "space_group": "C2/c", "property": "effective masses", "method": {"name": "r²SCAN without spin–orbit coupling or phonons, as the bare bands' conductivity masses, averaged over each edge's carriers at 300 K", "program": "The DFT code and BoltzTraP2 26.3.1", "known_error": "We have no test on bands as narrow as its holes', whose masses depend strongly on the functional, and whose real carriers often hop as small polarons, while in our tests the electrons' masses of 12 semiconductors were 8% off HSE06's."}, "notes": ["A carrier's mass is the harmonic mean over directions.", "The distance to the next band is the least at one k-point, among the states within 0.1 eV of the edge.", "Spin–orbit coupling on its heavy atoms can change the masses markedly.", "Coordinates of k are in the reciprocal axes of the conventional cell.", "The remaining notes are on the crystal's structure and ground state.", "The gap in r²SCAN is typically 20 to 30% too narrow, by our tests.", "With spin–orbit coupling a gap in r²SCAN is usually too narrow, so it needn't be nearer the real one than the gap without."], "caution": "The crystal's structure or ground state is in some doubt; see the notes after the results.", "structure": {"cell": {"a": 16.525, "b": 7.302, "c": 24.211, "beta": 98.33}, "sites": [["Pb", "4e", 0, 0.2181, 0.25], ["Pb", "8f", 0.0474, 0.2388, 0.0114], ["Pb", "8f", 0.0824, 0.0718, 0.6314], ["Pb", "8f", 0.1051, 0.2173, 0.7934], ["Pb", "8f", 0.1356, 0.0752, 0.4185], ["Pb", "8f", 0.1763, 0.4308, 0.1493], ["Pb", "8f", 0.2337, 0.3956, 0.9384], ["O", "8f", 0.0096, 0.0093, 0.9419], ["O", "8f", 0.0234, 0.003, 0.3169], ["O", "8f", 0.1409, 0.1883, 0.0977], ["O", "8f", 0.172, 0.1554, 0.9817], ["O", "8f", 0.1952, 0.1484, 0.8656], ["Br", "8f", 0.0308, 0.4725, 0.8686], ["Br", "8f", 0.161, 0.3417, 0.5401], ["Br", "8f", 0.1861, 0.1661, 0.2503]], "relaxed_in": "r²SCAN", "starting_structure": "a calculated one from the Materials Project"}, "values": {"electron_mass_mₑ": 0.5, "electron_masses_by_direction_mₑ": {"at 16° from a": 0.44, "along b": 0.48, "at 16° from the normal to the ab plane": 0.61}, "electron_density_of_states_mass_mₑ": 0.49, "effective_density_of_conduction_states_at_300_K_per_cm3": 8.5e+18, "conduction_bottom_at": "Γ", "distance_to_the_next_conduction_band_eV": 0.05, "hole_mass_mₑ": 4.0, "hole_masses_by_direction_mₑ": {"along b": 2.0, "at 6° from a": 5.5, "at 6° from the normal to the ab plane": 14}, "hole_density_of_states_mass_mₑ": 4.8, "effective_density_of_valence_states_at_300_K_per_cm3": 2.7e+20, "valence_top_at": "near k = (0.45, 0, 0.04)", "distance_to_the_next_valence_band_eV": 0.0}, "ground_state": {"method": "r²SCAN", "program": "dft", "energy_above_hull_meV_per_atom": 0, "magnetic_order": "none"}, "notes_on_the_results": {"notes": ["The valence band comes within 0.02 eV of its top at Γ too.", "The remaining notes are on the crystal's structure and ground state.", "The ground state's band edges weren't searched for again with spin–orbit coupling, so its gap with that may be too wide."]}, "run_times": {"this_property": ["r²SCAN single point with band energies, 7 runs (58 atoms, 12 k-points): from 14 s (bands at 1 k-point) to 13 min (bands at 320 k-points) on 16 vCPUs, summing to 31 min.", "BoltzTraP2, band interpolation and Boltzmann transport (58 atoms, 12 bands, 438 irreducible k-points): 10 s on 4 vCPUs (AMD EPYC).", "Together these used 8.2 vCPU-hours."]}}